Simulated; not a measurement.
{"formula": "BaFe2IrO6(O2)", "space_group": "C2/m", "property": "electric field gradients and quadrupole couplings", "method": {"name": "r²SCAN+U (U = 2.5 eV on Fe)", "program": "dft", "known_error": "These runs use the DFT code's usual PAW data, as the ground state did."}, "notes": ["The gradients are for atoms at rest. Vzz is the tensor's principal value of largest size. A coupling is the size of eQVzz/h, for the isotope's tabulated quadrupole moment Q (Stone, IAEA, INDC(NDS)-0833, 2021). A site's number counts its element's sites in the structure's order.", "Spin–orbit coupling is left out, which can move the gradients at and beside Ir. In our tests it moved some heavy elements' by next to nothing, and Bi's in Bi₂Se₃ by over half.", "The gradients are those of the magnetic state, whose order, uneven filling of the orbitals or slight distortion can give a site a gradient or an asymmetry that the structure's symmetry forbids. Where it makes a site's atoms differ, the largest is given. An NQR line leaves out the hyperfine field of that order, which would split it.", "The gradient at Ir depends on how its open d shell is filled, which spin–orbit coupling, left out here, can change. In our tests on four salts of Fe with nearly degenerate d orbitals, the splittings were mostly 1.6 to 3 times too large.", "The remaining notes are on the crystal's structure and ground state.", "The ground state's two gaps alone don't show whether spin–orbit coupling has inverted the bands.", "The magnetic orders were compared without spin–orbit coupling, which is strong on Ir, and can change which is lowest.", "r²SCAN+U can choose the wrong magnetic order, or give one to a crystal that really has none."], "caution": "Some of these results are doubtful; see the notes after them.", "values": {"sites": {"Ba": {"Vzz_1e21_V_per_m2": -15.8, "asymmetry": 0.12, "isotope": "137Ba", "quadrupole_coupling_size_MHz": 90.1, "highest_NQR_line_MHz": 45.1}, "Fe": {"Vzz_1e21_V_per_m2": -10.1, "asymmetry": 0.75}, "Ir": {"Vzz_1e21_V_per_m2": -10.8, "asymmetry": 0.78, "Vzz_axis": "at 42° to its shortest bond (to O)", "isotope": "191Ir", "quadrupole_coupling_size_MHz": 213, "highest_NQR_line_MHz": 117}, "O1": {"Vzz_1e21_V_per_m2": 8.55, "asymmetry": 0.99, "isotope": "17O", "quadrupole_coupling_size_MHz": 5.29, "highest_NQR_line_MHz": 1.4}, "O2": {"Vzz_1e21_V_per_m2": 28.3, "asymmetry": 0.29, "isotope": "17O", "quadrupole_coupling_size_MHz": 17.5, "highest_NQR_line_MHz": 5.17}, "O3": {"Vzz_1e21_V_per_m2": 7.41, "asymmetry": 0.22, "isotope": "17O", "quadrupole_coupling_size_MHz": 4.58, "highest_NQR_line_MHz": 1.36}}}, "structure": {"cell": {"a": 6.614, "b": 6.36, "c": 7.417, "beta": 91.72}, "sites": [["Ba", "2a", 0, 0, 0], ["Fe", "4i", 0.4813, 0, 0.6893], ["Ir", "2c", 0, 0, 0.5], ["O", "4i", 0.2901, 0, 0.4925], ["O", "4i", 0.4043, 0, 0.9486], ["O", "8j", 0.0147, 0.203, 0.6918]], "relaxed_in": "r²SCAN+U (U = 2.5 eV on Fe)", "starting_structure": "a calculated one from the Alexandria database"}, "ground_state": {"method": "r²SCAN+U", "program": "dft", "energy_above_hull_meV_per_atom": 153, "magnetic_order": "antiferromagnetic"}, "notes_on_the_results": {"notes": ["By Löwdin's projections in the DFT code, Ir's d orbitals hold 6.55 electrons, and dxy + dx²−y² − (dxz + dyz)/2 − dz² is −0.03, with z along the axis of Vzz. These counts move charge from anions to cations, so they compare only between sites with like neighbours, and to about 0.03 electron. A positive imbalance makes Vzz more positive, but uneven p orbitals, which aren't counted, often outweigh it.", "The gradient at Ir is less sure than the known error says.", "At Ba, Fe, O1, O2 and O3, a coarser mesh of k-points may change the gradient by up to a quarter, or by 0.04 × 10²¹ V/m² where it is small.", "Where the asymmetry is near 1, Vzz's sign and axis say little.", "The remaining notes are on the crystal's structure and ground state.", "The electrons with a U may settle in several states, and this is the lowest that a search found in this cell.", "The crystal comes out as a metal with its U, which suits insulators: a U favours moments, and an order of charges or orbitals that would open a gap can be missed."]}, "run_times": {"this_property": ["r²SCAN+U single point with electric field gradients (24 atoms, 588 k-points, spin-polarised): 3.2 min on 16 vCPUs (Intel Xeon).", "r²SCAN+U single point with electric field gradients on a coarser k-mesh as a check (24 atoms, 288 k-points, spin-polarised): 74 s on 16 vCPUs (Intel Xeon).", "r²SCAN+U single point (24 atoms, 288 k-points, spin-polarised): 88 s on 16 vCPUs (AMD EPYC).", "Together these used 95 vCPU-minutes."]}}